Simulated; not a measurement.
{"formula": "CsYCdSe3", "space_group": "Cmcm", "property": "a U for most anions' p and metals' d shells, and the gap", "method": {"name": "ACBN0, starting from the crystal as relaxed in r²SCAN+rVV10", "program": "Octopus 16.4; Quantum ESPRESSO 7.5", "run_in": "PBEsol+U by ACBN0", "as_run": ["Octopus calculated a U, less its J, for each shell below, from its own orbitals and occupations by ACBN0, self-consistently in PBEsol, without spin or spin–orbit coupling and with no atom moved."], "by_quantity": ["band gap: PBEsol with ACBN0's U's"], "in_general": "ACBN0 gives most anions' p shells and most metals' filled or filling d shells a U, from their Hartree–Fock energy, self-consistently in PBEsol without spin–orbit coupling. Its orbitals aren't orthogonalised, which can change gaps by 1 eV. A magnet starts from its ground state's order, and its orbitals' states aren't searched. On 67 crystals, four magnetic, our tests missed measured gaps by 0.5 eV on average, and by up to 2.4. Octopus calculates the U's and the bands, and Quantum ESPRESSO checks the gap with the same U's. Our own scripts read the gaps from them."}, "notes": ["Octopus calculated a U, less its J, for each shell below, from its own orbitals and occupations by ACBN0, self-consistently in PBEsol, without spin or spin–orbit coupling and with no atom moved.", "The band edges were sought on the k-mesh, and at the ground state's own edges and nearest valleys."], "structure": {"cell": {"a": 4.247, "b": 15.82, "c": 11.094}, "sites": [["Cs", "4c", 0, 0.2571, 0.25], ["Y", "4a", 0, 0, 0], ["Cd", "4c", 0, 0.5431, 0.25], ["Se", "4c", 0, 0.9407, 0.25], ["Se", "8f", 0, 0.379, 0.5444]], "relaxed_in": "r²SCAN+rVV10", "starting_structure": "a measured one from the Crystallography Open Database"}, "values": {"band_gap_by_ACBN0_in_eV": 3.09, "mean_U_of_the_most_electronegative_anion's_p_shell_by_ACBN0_in_eV": 4.0}, "notes_on_the_results": {"notes": ["Hubbard U: Cd 4d 13.50, Y 4d 0.32, Se1 4p 4.00 and Se2 4p 3.97 eV. No other shell gets one. A state counts towards a U by its share on that shell, so the U is smaller, often by half, where the shell's band mixes with another.", "Band gap: those U's give 3.09 eV (Quantum ESPRESSO, which checks it, gives 3.12 eV). It is direct. In plain PBEsol, on the same structure, the gap is 2.05 eV."]}, "run_times": {"this_calculation": ["Octopus, PBEsol ACBN0 self-consistent DFT+U ground state with a second run without U (12 atoms, 16 k-points, 26×48×66 real-space grid): 28 min on 16 vCPUs (Intel Xeon)."]}}